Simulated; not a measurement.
{"formula": "Ca(SCN)2·2H2O", "space_group": "Pnma", "property": "Seebeck coefficient against doping and temperature", "of": {"carriers": "holes"}, "method": {"name": "Boltzmann equation at a constant relaxation time, on HSE06's bands with spin–orbit coupling, as our own script fitted them to its levels and r²SCAN's", "program": "The DFT code and BoltzTraP2 26.3.1", "known_error": "In our only tests with gaps over 1 eV in r²SCAN, on three oxides and TiCoSb, whose gaps reach 2.2 eV, it fell short of all 14 measured coefficients, typically by a third."}, "notes": ["BoltzTraP2 interpolated the bands from 128 k-points that symmetry leaves distinct, and misses further points near the edges by about 2 meV.", "Each mass is that of one parabolic band with as many holes and the same conductivity or Seebeck coefficient.", "While one sign of carrier conducts, the coefficient depends on how the relaxation time changes with energy, and not on its length. The second set of values has scattering in proportion to the density of states, which in doped crystals missed measurements by more, nearly always falling short, and sometimes had the wrong sign.", "Doping only moves the Fermi level in the static crystal's bands, which is crude at 10²¹ per cm³. Phonon drag and polarons are left out, and whether the crystal can be so doped or so heated isn't calculated.", "The remaining notes are on the crystal's structure and ground state.", "The gap in r²SCAN+rVV10 is typically 20 to 30% too narrow, by our tests."], "caution": "Some of these results are doubtful; see the notes after them.", "structure": {"cell": {"a": 12.594, "b": 7.725, "c": 7.245}, "sites": [["Ca", "4c", 0.0456, 0.25, 0.0387], ["C", "4c", 0.1135, 0.25, 0.5727], ["C", "4c", 0.3679, 0.25, 0.0826], ["O", "8d", 0.103, 0.5523, 0.0662], ["N", "4c", 0.0644, 0.25, 0.7101], ["N", "4c", 0.4268, 0.25, 0.2074], ["H", "8d", 0.124, 0.5836, 0.1921], ["H", "8d", 0.1664, 0.5793, -0.0069], ["S", "4c", 0.1872, 0.25, 0.3868], ["S", "4c", 0.2823, 0.25, 0.9128]], "relaxed_in": "r²SCAN+rVV10", "starting_structure": "a measured one from the Crystallography Open Database"}, "values": {"net_doping_per_cm3": [1e+18, 1e+19, 1e+20, 1e+21], "seebeck_coefficient_microvolt_per_K": {"300 K": [710, 511, 313, 121], "600 K": [768, 570, 371, 173], "900 K": [797, 599, 400, 201]}, "seebeck_coefficient_with_scattering_by_density_of_states_microvolt_per_K": {"300 K": [696, 498, 302, 110], "600 K": [758, 559, 361, 164], "900 K": [787, 589, 390, 191]}, "seebeck_coefficient_by_axis_microvolt_per_K": {"a": {"300 K": [670, 472, 273, 87], "600 K": [762, 564, 368, 193], "900 K": [860, 662, 465, 286]}, "b": {"300 K": [711, 513, 315, 121], "600 K": [767, 569, 370, 171], "900 K": [792, 594, 395, 194]}, "c": {"300 K": [688, 490, 295, 144], "600 K": [824, 627, 431, 253], "900 K": [919, 721, 523, 332]}}, "conductivity_over_relaxation_time_1e18_per_ohm_m_s": {"300 K": [0.013, 0.13, 1.3, 13], "600 K": [0.013, 0.13, 1.3, 12], "900 K": [0.012, 0.12, 1.2, 12]}, "conductivity_over_relaxation_time_by_axis_1e18_per_ohm_m_s": {"a": {"300 K": [0.0012, 0.012, 0.12, 0.88], "600 K": [0.00093, 0.0093, 0.092, 0.83], "900 K": [0.001, 0.01, 0.1, 1.0]}, "b": {"300 K": [0.038, 0.38, 3.8, 38], "600 K": [0.037, 0.37, 3.7, 36], "900 K": [0.034, 0.34, 3.4, 33]}, "c": {"300 K": [0.00053, 0.0053, 0.051, 0.45], "600 K": [0.00056, 0.0056, 0.056, 0.6], "900 K": [0.00081, 0.0081, 0.082, 0.91]}}, "fermi_level_below_the_valence_band_top_eV": {"300 K": [-0.16, -0.1, -0.03, 0.05], "600 K": [-0.35, -0.24, -0.11, 0.03], "900 K": [-0.57, -0.39, -0.21, -0.01]}, "conductivity_mass_in_electron_masses": {"300 K": [2.1, 2.1, 2.1, 2.2], "600 K": [2.2, 2.2, 2.2, 2.3], "900 K": [2.4, 2.4, 2.4, 2.4]}, "seebeck_mass_in_electron_masses": {"300 K": [5.3, 5.3, 5.2, 4.5], "600 K": [4.2, 4.2, 4.2, 3.8], "900 K": [3.5, 3.5, 3.5, 3.2]}, "highest_power_factor_over_relaxation_time_1e10_W_per_m_K2_s": {"300 K": 21, "600 K": 37, "900 K": 47}, "doping_at_that_power_factor_per_cm3": {"300 K": 6e+20, "600 K": 1e+21, "900 K": 1e+21}, "seebeck_coefficient_at_that_power_factor_microvolt_per_K": {"300 K": 167, "600 K": 176, "900 K": 201}, "gap_of_these_bands_eV": 5.2}, "ground_state": {"method": "r²SCAN+rVV10", "program": "dft", "energy_above_hull_meV_per_atom": 145, "magnetic_order": "none"}, "notes_on_the_results": {"notes": ["The bands are r²SCAN's, corrected by a fit to HSE06's own levels at 47 k-points. Near the edges the fit misses a point that is left out of it by about 12 meV, on average.", "The bands have a gap of 5.20 eV, against a gap of 4.36 eV in r²SCAN with spin–orbit coupling.", "Within 0.3 eV of their top, the valence bands have maxima at Γ (one valley), at the zone-boundary point k = (0.5, 0, 0) (one valley, 0.02 eV lower), at the zone-boundary point k = (0.5, 0, 0.5) (one valley, shared by 2 bands, 0.08 eV lower), at the zone-boundary point k = (0, 0.5, 0) (one valley, 0.23 eV lower) and further off at other points. Here k is in the reciprocal axes of the conventional cell. Near the conduction band's bottom the fit misses one of HSE06's own levels by 58 meV. Valleys with a barrier of under 15 meV between them count as one.", "The values without an axis are for grains of all orientations side by side. It can conduct under 5% as well along a and along c as it does at best, so the coefficient there is of little use.", "The highest power factor is sought among the dopings of 10¹⁷ to 10²¹ per cm³ that give the coefficient the carriers' own sign, and leave the Fermi level within 0.5 eV of the gap. At 900 K it is still rising at one of those limits."]}, "run_times": {"this_property": ["r²SCAN single point (52 atoms, 18 k-points): 25 s on 4 vCPUs (AMD EPYC).", "r²SCAN single point (52 atoms, 75 k-points): 14 s on 16 vCPUs (AMD EPYC).", "r²SCAN single point with band energies, 2 runs (52 atoms, 18 k-points): 12 s (bands at 4 k-points) and 25 s (bands at 36 k-points) on 16 vCPUs (AMD EPYC).", "r²SCAN+SOC single point with band energies, 6 runs (52 atoms, 18 k-points): from 45 s (bands at 5 k-points) to 2.4 min (bands at 42 k-points) on 16 vCPUs (Intel Xeon), summing to 9.7 min.", "Gaussian-process model of a hybrid's correction to the bands, 4 runs: 2 to 3 s each on 4 vCPUs, summing to 9 s.", "HSE06+SOC single point with band energies, 7 runs (52 atoms, 8 k-points, bands at 6 k-points, light settings): 2.6 to 17 min each on 32 vCPUs (Intel Xeon), summing to 36 min.", "BoltzTraP2, band interpolation and Boltzmann transport (52 atoms, 30 bands, 128 irreducible k-points): 4 s on 4 vCPUs (Intel Xeon).", "BoltzTraP2, band interpolation and search for valleys (52 atoms, 30 bands, 128 irreducible k-points): 2 s on 4 vCPUs (Intel Xeon).", "Together these used 22 vCPU-hours."]}}